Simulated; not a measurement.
{"step": "Ti(CH3CH(CH3)O)2* + H* → Ti(CH3CH(CH3)O)* + CH3CH(CH3)OH*", "face": "γ-TiAl(110)", "about": "Part of a network of reactions for the thermal atomic layer deposition of TiAl on itself. The slab was cut from the crystal at rev-vdW-DF2's lattice (a = 2.808, c = 4.064 Å), and is 8.4 Å thick, with its lowest 57% of atoms held and Al outermost. Its indices are those of the usual four-atom cell, whose a is √2 times that one. In rev-vdW-DF2 it had the lowest surface energy, by only 1 to 3%, of 8 endings of 5 low-index faces that aren't polar, each in its smallest cell, at chemical potentials midway between those of the film's equilibria with its two neighbouring solids. In rev-vdW-DF2's tests of this slab with Cl, CO and an adatom, a finer k-mesh than the energies' moved an energy of adsorption by up to 0.02 eV (1.3%), a wider cell (where the site was the same) by 0.02 eV (1.4%), and more held layers by 0.09 eV (6.0%), where the percentages are of those energies' mean size. The film is taken to be this form of the crystal, though it may grow in another, or be amorphous. The clean slab has no moment in rev-vdW-DF2, but r²SCAN+rVV10 has a magnetic state that is 5 meV an atom lower, which isn't used.", "method": "Plane-wave PAW DFT in our DFT code. rev-vdW-DF2 made the structures and vibrations, from starts that learned potentials proposed, and r²SCAN+rVV10, optB88-vdW and RPBE are single points on those structures. optB88-vdW is close kin to rev-vdW-DF2, so their agreement shows little, and RPBE has no dispersion, so it binds large fragments too weakly. A star marks what is adsorbed. Each fragment is alone in its cell on a clean face, where a film that grows is crowded and rough. Energies are electronic, with no zero-point energy unless they say so. The slab is Al48Ti36, with its lowest 48 atoms held, in a cell of 1.37 nm² by 27.5 Å, with a dipole correction. Its k-mesh is 2×2 shifted for structures and 3×3 for energies, which are extrapolated from a Gaussian smearing of 0.2 eV. Each energy had a search for lower electronic states. rev-vdW-DF2's also tested for a magnet, and the other methods have spin only where it found one. Wavenumbers are with the slab held still, so by the reduced mass the stretch of a bond to one of its atoms is too low, by up to about half where that atom is much the lighter. Reactants and products are each at their lowest found, and apart, from runs that aren't among those timed here. Atoms count as bonded within 1.22 times the sum of their covalent radii plus 0.1 Å, and hollows of different stacking aren't told apart.", "search": "The learned potential PET-MAD began 18 scans and 40 guesses with the bonds half made, and refined the lowest, which it also tried at 24 other places. Another learned potential climbed from 32 copies of the lowest tops. DFT tried 2 of the lowest paths, and a lower one may exist. Moves between sites and conformers are taken to be faster than the step. One calculator jumped between all these structures, which is the likely cause of any warning on its trajectory's energy.", "known_errors": ["Against 15 barriers of small molecules on Ru, Rh, Ir and NiAl, derived from measurements (three are those of functionals that match molecular beams, one of them RPBE), the mean absolute error was 0.41 eV (46% of the mean size) in rev-vdW-DF2, 0.50 (55%) in r²SCAN+rVV10, 0.35 (39%) in optB88-vdW and 0.16 (18%) in RPBE. On average rev-vdW-DF2 put the 7 from the gas 0.56 eV (77%) too low, the 5 splittings on the surface 0.29 eV (31%) too low and the 3 recombinations 0.28 eV (22%) too high. In rev-vdW-DF2, 29 differences between them of over 0.2 eV (0.87 on average) were 58% off, and 86% had the right sign. So rev-vdW-DF2 missed our pass mark (0.2 eV and 25%, with differences under 50% off and 85% right in sign). RPBE met it. Trends between faces are barely tested. No measured case had a halogen, a precursor or a large ligand, or was on Mo or a silicide.", "In all 26 whole reactions that were checked against tabulated enthalpies (of metal halides, carbonyls and RuO₄), all four methods put the way from the gaseous precursor to the film too far uphill, by a mean 1.6 to 1.9 eV a molecule (47% to 57% of the mean size). Their spread doesn't show this error, and how it's shared among the steps is unknown.", "A random 162 steps were searched again on PET-MAD alone, about three times as hard and from another seed. In rev-vdW-DF2 its top was over 0.1 eV lower (about 14% of a typical barrier) in 24, and that much higher in 11. Only 10 of the lower ones were converged saddles that lead to the products, and those were at most 0.5 eV lower.", "As a test of the program alone, VASP made r²SCAN+rVV10 single points on the same structures for 1099 steps of smaller fragments without spin. Its barriers differed from our DFT code's by a mean 0.004 eV (0.6% of their mean size), and by at most 0.03."], "outcome": "The top is a saddle that was converged on DFT's forces, with a negative curvature along its mode. DFT relaxations from its two sides gave the structures before and after it. Those could stop at 0.05 eV/Å, so either may be a shelf and no true minimum. It's the highest point of a path of several stages, not all of which DFT followed.", "top_above_the_reactants_eV": {"rev-vdW-DF2": 2.38, "r²SCAN+rVV10": 2.59, "optB88-vdW": 2.42, "RPBE": 2.03, "range": "0.56 eV, 24% of their mean size (0.21 eV without RPBE)"}, "reaction_energy_eV": {"rev-vdW-DF2": 2.01, "r²SCAN+rVV10": 2.15, "optB88-vdW": 2.09, "RPBE": 1.67, "range": "0.48 eV, 24% of their mean size (0.14 eV without RPBE)", "signs": "agree"}, "rates": {"about": "By transition-state theory, at kT/h over the highest in free energy of the top and the two sides, with no tunnelling, diffusion or count of equivalent paths. Where two fragments meet, a constant is per site, and is to be multiplied by both coverages. The adsorbate's atoms vibrate harmonically on a rigid slab, with imaginary modes and those under 50 cm⁻¹ raised to that, which understates the entropy of what is loosely bound.", "°C": [200, 300, 400], "forward": {"rev-vdW-DF2_zero_point_change_to_the_top_eV": 0.1, "rev-vdW-DF2_prefactor_over_the_top_at_300_°C_per_s": "3.8e+13", "log10_rate_constant_per_s": {"rev-vdW-DF2": [-12.9, -8.2, -5.0], "r²SCAN+rVV10": [-15.1, -10.1, -6.5], "optB88-vdW": [-13.3, -8.6, -5.2], "RPBE": [-9.2, -5.1, -2.3], "range": [5.9, 5.0, 4.2], "range_without_RPBE": [2.2, 1.9, 1.5]}}, "backward": {"rev-vdW-DF2_zero_point_change_to_the_top_eV": -0.02, "rev-vdW-DF2_prefactor_over_the_top_at_300_°C_per_s": "5.2e+12", "log10_rate_constant_per_s": {"rev-vdW-DF2": [9.0, 9.7, 10.1], "r²SCAN+rVV10": [8.2, 9.0, 9.6], "optB88-vdW": [9.4, 10.0, 10.4], "RPBE": [9.1, 9.7, 10.2], "range": [1.2, 1.0, 0.8], "range_without_RPBE": [1.2, 1.0, 0.8]}}}, "in_rev-vdW-DF2": {"apart": {"Ti(CH3CH(CH3)O)2*": "Ti to 4 Al and 1 Ti; O to 1 Al (×2)", "H*": "H to 1 Al and 2 Ti", "Ti(CH3CH(CH3)O)*": "Ti to 4 Al and 1 Ti; O to 1 Al", "CH3CH(CH3)OH*": "O to 1 Al"}, "along_the_path": {"before": {"eV_against_the_top_on_the_structures_mesh": -0.47, "parting_Ti1–O12_Å": 2.22, "forming_O12–H24_Å": 0.98, "bonded": "Ti to 4 Al and 1 Ti; O to 1 Al"}, "top": {"eV_against_the_top_on_the_structures_mesh": 0.0, "parting_Ti1–O12_Å": 3.25, "forming_O12–H24_Å": 0.98, "bonded": "Ti to 4 Al and 1 Ti; O to 1 Al"}, "after": {"eV_against_the_top_on_the_structures_mesh": -0.26, "parting_Ti1–O12_Å": 4.37, "forming_O12–H24_Å": 0.99, "bonded": "Ti to 4 Al and 1 Ti; O to 1 Al (×2)"}}, "at_the_top": {"bonds_to_the_slab_Å": {"Ti1–Ti(s)": [2.49], "Ti1–Al(s)": [2.71, 2.76, 2.82, 2.83], "O23–Al(s)": [1.9]}, "own_bonds_Å": {"C2–C6": 1.52, "C6–C8": 1.52, "C6–O12": 1.45, "C13–C17": 1.52, "C17–C19": 1.52, "Ti1–O23": 2.03, "C17–O23": 1.45}, "bader_charge_e": -0.14, "bader_charges_e": {"Ti1": 0.79, "C2": 0.03, "C6": 0.48, "C8": 0.02, "O12": -1.11, "C13": 0.01, "C17": 0.47, "C19": 0.02, "O23": -1.32}, "work_function_eV": {"clean": 4.29, "with_it": 3.42}, "d_band_centre_of_the_bonded_atoms_when_clean_eV": 1.13, "moment_of_the_cell_μB": 0.6, "largest_move_of_a_slab_atom_Å": 0.19, "wavenumbers_cm-1": "34i 39 49 53 61 63 75 81 91 115 153 157 199 215 222 235 260 280 289 356 390 416 454 477 491 522 795 812 899 901 911 916 918 924 1068 1085 1103 1125 1148 1149 1230 1309 1317 1323 1342 1346 1359 1362 1371 1425 1427 1429 1433 1440 1442 1449 1453 2861 2867 2909 2932 2935 2948 2975 2996 3003 3006 3007 3011 3015 3025 3436", "structure_Å": "Ti1 0.00 0.00 1.13; C2 2.16 3.27 4.44; H3 2.87 3.93 3.92; H4 2.08 3.60 5.49; H5 2.56 2.25 4.42; C6 0.80 3.33 3.77; H7 0.10 2.66 4.30; C8 0.22 4.74 3.73; H9 0.07 5.12 4.75; H10 -0.75 4.75 3.21; H11 0.90 5.42 3.19; O12 0.99 2.81 2.43; C13 -1.71 -0.26 3.96; H14 -1.31 -1.17 3.47; H15 -0.88 0.30 4.40; H16 -2.37 -0.60 4.77; C17 -2.48 0.60 2.97; H18 -3.28 0.00 2.50; C19 -3.09 1.84 3.60; H20 -3.61 2.44 2.84; H21 -3.82 1.55 4.37; H22 -2.32 2.47 4.07; O23 -1.57 1.01 1.92; H24 0.18 2.99 1.89; Ti(s) -0.07 -0.08 -1.36; Al(s) 2.16 -1.47 0.04; Al(s) -2.06 -1.54 -0.03; Al(s) 2.17 1.27 -0.01; Al(s) -2.12 1.36 0.13"}}, "doubts": ["Some of these results are doubtful; see the notes after them."], "notes_on_the_results": {"doubts": ["Ti(CH3CH(CH3)O)2* has a moment, but r²SCAN+rVV10 would make the whole slab a magnet. So that method ran without spin, and its energy includes rev-vdW-DF2's change with spin, of -0.01 eV.", "Ti(CH3CH(CH3)O)2* has a moment in RPBE that differs from rev-vdW-DF2's by over 2 μB, so that energy may include the slab's own magnetism.", "Ti(CH3CH(CH3)O)* has a moment, but r²SCAN+rVV10 would make the whole slab a magnet. So that method ran without spin, and its energy includes rev-vdW-DF2's change with spin, of -0.02 eV.", "The top has a moment, but r²SCAN+rVV10 would make the whole slab a magnet. So that method ran without spin, and its energy includes rev-vdW-DF2's change with spin, of -0.04 eV."]}, "run_times": ["a search for a fragment's poses with the learned potential PET-MAD (107 atoms): 825 s on 16 vCPUs (AMD EPYC).", "a search for a step's saddles with the learned potential PET-MAD (108 atoms): 2,454 s on 16 vCPUs (AMD EPYC).", "rev-vdW-DF2 search for a saddle and its ends in our DFT code, with the learned potential PET-MAD choosing the steps (108 atoms): 11,490 s on 16 vCPUs (AMD EPYC).", "rev-vdW-DF2 relaxation of a slab in our DFT code (84 atoms): 24 s on 16 vCPUs (AMD EPYC).", "rev-vdW-DF2 single point on a slab in our DFT code, with a search for lower electronic states, 3 runs (84 to 108 atoms): 22 to 315 s each on 16 vCPUs (AMD EPYC, Intel Xeon).", "r²SCAN+rVV10 single point on a slab in our DFT code, with a search for lower electronic states, 2 runs (84 to 108 atoms): 122 to 196 s each on 16 vCPUs (AMD EPYC).", "optB88-vdW single point on a slab in our DFT code, with a search for lower electronic states (84 atoms): 37 s on 16 vCPUs (AMD EPYC).", "RPBE single point on a slab in our DFT code, with a search for lower electronic states (84 atoms): 27 s on 16 vCPUs (AMD EPYC).", "searches for saddles and their ends with a learned potential, and not DFT (108 atoms): 42 s on one shared H100.", "rev-vdW-DF2 single point on a slab in our DFT code, with a search for lower electronic states (108 atoms): 194 s on 32 vCPUs (AMD EPYC).", "optB88-vdW single point on a slab in our DFT code, with a search for lower electronic states (108 atoms): 145 s on 32 vCPUs (AMD EPYC).", "RPBE single point on a slab in our DFT code, with a search for lower electronic states (108 atoms): 251 s on 32 vCPUs (AMD EPYC).", "rev-vdW-DF2 force constants of an adsorbate by finite differences in our DFT code, 4 runs (108 atoms): 899 to 1,061 s each on 16 vCPUs (AMD EPYC)."]}